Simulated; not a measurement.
{"title": "On bare amorphous HfO₂, SO₂Cl₂ hands one Cl to one Hf atom, while the rest of it bonds to an O atom", "sort": "barrier of a ligand's transfer to an oxide", "process": "A model of a step in thermal atomic layer etching. Materials and reagents are varied systematically, so this pair needn't be a known or workable etch.", "equation": "O* + SO₂Cl₂ → O–SO₂Cl* + Cl*", "notation": "A star marks what is bound to the surface. Each gas is the one written molecule, though some would condense or form dimers, as those of Al and Ga do strongly.", "surface": "bare amorphous HfO₂. The reacting atom is one of the top Hf atoms, chosen for its low coordination. It starts with 5 O as neighbours. Only paths that hand the ligand to that atom were searched.", "series": [{"series": "On oxides, SO₂Cl₂ hands one Cl to a metal atom, while the rest of it bonds to an O atom", "what_changes": "the surface", "here": "bare amorphous HfO₂"}, {"series": "On bare amorphous HfO₂, a reagent hands one Cl to one Hf atom, while the rest of it bonds to an O atom", "what_changes": "the reagent", "here": "SO₂Cl₂"}], "method": {"slab": "The slab was cut from a glass that the learned potential PET-MAD-S 1.6 quenched from the melt, and that r²SCAN+rVV10 relaxed to zero stress. Its lower part is held, and carries three split water molecules. That potential placed the water, and annealed the slab, and r²SCAN+rVV10 then chose among several forms. For this record DFT relaxed all but the 49 held atoms of the slab's 93 (Hf₂₈H₆O₅₉), in a periodic cell of 11.05 by 10.82 Å at 92° (1.19 nm²) that is 27.5 Å high.", "dft": "Plane-wave PAW DFT, with a cutoff of 540 eV (around which the plane waves fade out), the Γ point alone, Gaussian smearing of 0.02 eV and a dipole correction. Each gas is one molecule in a box, at the same cutoff. Structures were converged on r²SCAN+rVV10's own forces, to 0.03 eV/Å unless a doubt says otherwise, by our optimiser, in which a learned potential only chooses the next point. Each energy is then a single point with a search for lower electronic states, magnetic ones included. The values in HSE06-D3(BJ), rev-vdW-DF2, RPBE and ωB97M-V are such single points on r²SCAN+rVV10's structures, and not those methods' own minima or saddles. RPBE has no dispersion term, so can put a state that dispersion binds, as it does a large adsorbed molecule, far too high.", "search": "Paths were searched with the potential PET-MAD (PET-MAD-S 1.6, learned from r²SCAN without spin), with D3(BJ) added. From 16 choices of reacting atoms it relaxed 200 poses with the bonds half made, tried to climb from 32 of them to saddles, and drove the bonds from 20 other starts, and found 20 paths, repeats included. The choices were of these sorts: S goes to a bridging O of the same Hf atom; S goes to a bridging O that isn't bonded to that Hf atom. 4 of the lowest paths were then tried in DFT. The record gives one that runs downhill from the gas if there is one, and otherwise the lowest, preferring those without side reactions. Each saddle has a negative curvature in DFT, and was followed down on both sides. A lower path, or another reaction altogether, may exist. Any barrier between the gas and the path's start wasn't searched for in DFT.", "zero_point_terms": "They are harmonic, from the vibrations of 14 atoms at and around the reacting bonds, with all the others held.", "warnings": "The optimiser's points go through the program's interface for dynamics, which can warn of a trajectory's energy whenever the search jumps to an unrelated structure. A real change of electronic state at a given structure shows against its single point, and is then listed as a doubt."}, "known_errors": ["This sort of step hasn't been checked against measurements on surfaces.", "A search with twice the effort and another seed led DFT to a highest saddle or a product over 0.1 eV lower in 8 of 28 repeated cases (by up to 1.19 eV), and to another sort of outcome in 3. On bare oxides alone, it found a lower one in 4 of 7. A finer k-mesh changed 14 cases' energies by 0.003 eV on average (0.4% of their mean size), and by at most 0.01.", "Molecules and crystals passed our check of the changes between like cases, against measured or tabulated enthalpies, which include the vibrations that these energies lack. r²SCAN+rVV10's mean errors, with their shares of the enthalpies' mean size, were 0.17 eV (5%) for 19 sublimations of halides, 0.10 eV (9%) for 13 gaseous dimers and adducts, 0.31 eV (33%) for 9 gas reactions that each exchange two to four F for Cl (half of it from InF₃ alone) and 0.33 eV (35%) for 4 reactions that form gaseous acetylacetonates. In the first two groups its values mostly lie above the enthalpies. On r²SCAN+rVV10's structures the four shares were 4, 8, 50 and 52% in HSE06-D3(BJ); 11, 10, 39 and 46% in rev-vdW-DF2; 43, 42, 41 and 53% in RPBE; 4, 5, 35 and 24% in ωB97M-V.", "Energies are electronic ones, extrapolated to no smearing, with no zero-point, thermal or entropy terms and no spin–orbit coupling. They hold for this slab and coverage, and the slab's size wasn't varied for this case.", "Products in which the halogen has also taken the site of one of the surface's O weren't sought, so the series leave out the few that turned up. "], "doubts": ["This is one patch of 1.2 nm² of one glass, whose sites differ from each other and from other patches'."], "reacting_bonds": {"site_and_mechanism": "S goes to a bridging O that isn't bonded to that Hf atom", "bonds_to_form": ["Cl98–Hf84", "S94–O72"], "bonds_to_break": ["S94–Cl98"]}, "outcome": "Two saddles were found on the path.", "values": [{"quantity": "barrier", "definition": "The energy of saddle 1 less that of the adsorbed complex. It's the path's largest rise from a minimum to a later saddle. The path itself starts 0.08 eV above the latter, and no barrier between those two was calculated. Each method takes its own largest such value, among the sound states that it calculated, so in HSE06-D3(BJ), rev-vdW-DF2, RPBE and ωB97M-V it's from the adsorbed complex to saddle 2.", "eV": {"r²SCAN+rVV10": 0.37, "HSE06-D3(BJ)": 0.52, "rev-vdW-DF2": 0.43, "RPBE": 0.76, "ωB97M-V": 0.6}, "agreement": "The slab's 4 methods with dispersion span 0.23 eV, or 62% of r²SCAN+rVV10's value.", "zero_point_term_to_add_eV": {"r²SCAN+rVV10": -0.02}}, {"quantity": "saddle's energy from the gas", "definition": "The energy of saddle 1 less that of the reactants apart. It's negative where the saddle lies below the gas's level. Each method takes its own largest such value, among the sound states that it calculated, so in HSE06-D3(BJ), rev-vdW-DF2, RPBE and ωB97M-V it's from the reactants apart to saddle 2.", "eV": {"r²SCAN+rVV10": -0.64, "HSE06-D3(BJ)": -0.6, "rev-vdW-DF2": -0.36, "RPBE": 0.92, "ωB97M-V": -0.53}, "agreement": "The slab's 4 methods with dispersion agree on the sign, and span 0.28 eV, or 44% of r²SCAN+rVV10's value. RPBE, without dispersion, has the opposite sign to r²SCAN+rVV10.", "zero_point_term_to_add_eV": {"r²SCAN+rVV10": 0.01}}, {"quantity": "reverse barrier", "definition": "The energy of saddle 1 less that of the path's end. It's the largest such rise on the way back from the path's end. Each method takes its own largest such value, among the sound states that it calculated, so in HSE06-D3(BJ), rev-vdW-DF2, RPBE and ωB97M-V it's from the path's end to saddle 2.", "eV": {"r²SCAN+rVV10": 2.51, "HSE06-D3(BJ)": 2.7, "rev-vdW-DF2": 2.21, "RPBE": 2.29, "ωB97M-V": 2.82}, "agreement": "The slab's 4 methods with dispersion span 0.61 eV, or 24% of r²SCAN+rVV10's value.", "zero_point_term_to_add_eV": {"r²SCAN+rVV10": -0.05}}, {"quantity": "largest rise", "definition": "Each method's own largest rise from one state to a later one, between the reactants and the products, among the states that it calculated. In r²SCAN+rVV10 it's from the adsorbed complex to saddle 1.", "eV": {"r²SCAN+rVV10": 0.37, "HSE06-D3(BJ)": 0.52, "rev-vdW-DF2": 0.43, "RPBE": 0.92, "ωB97M-V": 0.6}, "agreement": "The slab's 4 methods with dispersion span 0.23 eV, or 62% of r²SCAN+rVV10's value.", "zero_point_term_to_add_eV": {"r²SCAN+rVV10": -0.02}}, {"quantity": "adsorption energy", "definition": "The energy of the adsorbed complex less that of the reactants apart. It's negative where the gas binds, before it reacts. Only places near the reacting sites were searched.", "eV": {"r²SCAN+rVV10": -1.01, "HSE06-D3(BJ)": -1.12, "rev-vdW-DF2": -0.79, "RPBE": 0.16, "ωB97M-V": -1.13}, "agreement": "The slab's 4 methods with dispersion agree on the sign, and span 0.34 eV, or 34% of r²SCAN+rVV10's value. RPBE, without dispersion, has the opposite sign to r²SCAN+rVV10.", "zero_point_term_to_add_eV": {"r²SCAN+rVV10": 0.03}}, {"quantity": "reaction energy", "definition": "The energy of the path's end less that of the reactants apart. It's negative where the step releases energy. The product is the minimum in which this path ends, and may not be the lowest.", "eV": {"r²SCAN+rVV10": -3.15, "HSE06-D3(BJ)": -3.31, "rev-vdW-DF2": -2.58, "RPBE": -1.38, "ωB97M-V": -3.35}, "agreement": "The slab's 4 methods with dispersion agree on the sign, and span 0.77 eV, or 24% of r²SCAN+rVV10's value. RPBE, without dispersion, has the same sign as r²SCAN+rVV10.", "zero_point_term_to_add_eV": {"r²SCAN+rVV10": 0.06}}, {"quantity": "reaction energy to the lowest product found", "definition": "The same equation's energy, to the lowest product of a separate search over sites and conformers, which a learned potential proposed and DFT relaxed. No path to that product was calculated. This case's series take this value. Its route or site: S goes to a bridging O that isn't bonded to that Hf atom. In it O82 is bonded to S94; Hf84 is bonded to O81, O68, O78, O83, O54 and Cl97; S94 is bonded to O82, O95, O96 and Cl98; Cl97 is bonded to Hf84.", "eV": {"r²SCAN+rVV10": -3.98, "HSE06-D3(BJ)": -4.19, "rev-vdW-DF2": -3.38, "RPBE": -2.19, "ωB97M-V": -4.22}, "agreement": "The slab's 4 methods with dispersion agree on the sign, and span 0.84 eV, or 21% of r²SCAN+rVV10's value. RPBE, without dispersion, has the same sign as r²SCAN+rVV10."}], "rate_constants": {"about": "log₁₀ of rates in s⁻¹ over one saddle at one site, by harmonic transition-state theory. Each takes its method's energies, and r²SCAN+rVV10's quantum vibrations of the atoms that the zero-point terms cover, with those under 50 cm⁻¹ raised to that. The spread is that of the methods with dispersion. It isn't the whole error, since tunnelling, other paths, anharmonic motion and the other atoms' entropy are left out. None is given where a barrier is too low for the theory, or from a molecule that the method binds by under 3kT. They haven't been checked against measurements, and aren't rates of growth or etching.", "tables": [{"of": "From the gas over saddle 1. It's for a free site and an ideal gas at 1 Torr, and holds while adsorbed molecules mostly desorb again. None is given where they would mostly fill the site. In rev-vdW-DF2 and RPBE another of the path's rises is larger, so there the step can be slower than this.", "rates": [{"celsius": 150, "log10_per_second": {"r²SCAN+rVV10": null, "HSE06-D3(BJ)": null, "rev-vdW-DF2": 4.6, "RPBE": -7.2, "ωB97M-V": null}}, {"celsius": 250, "log10_per_second": {"r²SCAN+rVV10": null, "HSE06-D3(BJ)": null, "rev-vdW-DF2": 3.8, "RPBE": -5.8, "ωB97M-V": null}}, {"celsius": 350, "log10_per_second": {"r²SCAN+rVV10": null, "HSE06-D3(BJ)": null, "rev-vdW-DF2": 3.2, "RPBE": -4.8, "ωB97M-V": null}}]}, {"of": "From the adsorbed complex over saddle 1. The molecule can desorb instead, so this doesn't rank gases by how readily they react. In HSE06-D3(BJ), rev-vdW-DF2 and ωB97M-V another of the path's rises is larger, so there the step can be slower than this.", "rates": [{"celsius": 150, "log10_per_second": {"r²SCAN+rVV10": 7.7, "HSE06-D3(BJ)": 6.4, "rev-vdW-DF2": 7.9, "RPBE": null, "ωB97M-V": 6.0}, "spread_in_decades": 1.9}, {"celsius": 250, "log10_per_second": {"r²SCAN+rVV10": 8.5, "HSE06-D3(BJ)": 7.5, "rev-vdW-DF2": 8.6, "RPBE": null, "ωB97M-V": 7.2}, "spread_in_decades": 1.4}, {"celsius": 350, "log10_per_second": {"r²SCAN+rVV10": 9.1, "HSE06-D3(BJ)": 8.2, "rev-vdW-DF2": 9.2, "RPBE": null, "ωB97M-V": 7.9}, "spread_in_decades": 1.3}]}, {"of": "Backwards from the path's end over saddle 1. In HSE06-D3(BJ), rev-vdW-DF2, RPBE and ωB97M-V another of the path's rises is larger, so there the step can be slower than this.", "rates": [{"celsius": 150, "log10_per_second": {"r²SCAN+rVV10": -16.8, "HSE06-D3(BJ)": -18.6, "rev-vdW-DF2": -12.5, "RPBE": -9.9, "ωB97M-V": -19.5}, "spread_in_decades": 7.0}, {"celsius": 250, "log10_per_second": {"r²SCAN+rVV10": -11.2, "HSE06-D3(BJ)": -12.6, "rev-vdW-DF2": -7.7, "RPBE": -5.6, "ωB97M-V": -13.3}, "spread_in_decades": 5.6}, {"celsius": 350, "log10_per_second": {"r²SCAN+rVV10": -7.3, "HSE06-D3(BJ)": -8.6, "rev-vdW-DF2": -4.4, "RPBE": -2.7, "ωB97M-V": -9.1}, "spread_in_decades": 4.7}]}]}, "notes": ["Where two minima follow each other on the path, the saddle between them wasn't located. They can differ in conformation or in bonding."], "states": {"about": "All of these are r²SCAN+rVV10's, unless a key names another method. An atom's number is its place in the cell, and a bonded neighbour is any atom within about 1.3 times the sum of the covalent radii, which at a saddle can be a mere contact. Energies count from the surface before the step, with any arriving gas far away. An imaginary wavenumber is from DFT's curvature along a direction that the optimiser's model gave, so its size is a lower limit. Stiff vibrations are the harmonic ones above 1300 cm⁻¹, of the atoms around the reacting bonds alone. A slab's gap and edges are those of the whole thin slab at its k-points, surface states and underside included, so they aren't the material's own. Where a molecule has no bound empty level, its LUMO is a state of its box. The dipole is the whole cell's, and is positive where its positive end is on top.", "in_order": [{"state": "the surface before the step", "is": "a minimum", "bonded_neighbours_Å": {"O72": "Hf55 1.97, Hf74 2.01", "Hf84": "O68 2.01, O83 2.01, O54 2.02, O81 2.06, O78 2.22"}, "bader_charges_e": {"O72": -1.3, "Hf84": 2.67}, "gap_eV": {"r²SCAN+rVV10": 4.29, "HSE06-D3(BJ)": 5.35}, "band_edges_from_the_vacuum_eV": {"r²SCAN+rVV10": {"highest_filled": -7.09, "lowest_empty": -2.8}, "HSE06-D3(BJ)": {"highest_filled": -7.79, "lowest_empty": -2.43}}, "dipole_e_Å": -0.37}, {"state": "the arriving gas", "is": "a molecule of SO₂Cl₂", "lengths_Å": {"S94–Cl98": 2.03}, "stiff_vibrations_per_cm": [1442], "bonded_neighbours_Å": {"S94": "O96 1.42, O95 1.42, Cl98 2.03, Cl97 2.03", "Cl98": "S94 2.03"}, "bader_charges_e": {"S94": 2.97, "Cl98": -0.21}, "homo_lumo_gap_eV": {"r²SCAN+rVV10": 4.77, "HSE06-D3(BJ)": 5.97}}, {"state": "the adsorbed complex", "is": "a minimum off the path, the lowest that was found with the gas whole, which may lie at another site", "energy_eV": -1.01, "lengths_Å": {"S94–Cl98": 1.97, "O95–Hf79": 2.37, "S94–Hf79": 3.38}, "stiff_vibrations_per_cm": [1364], "bonded_neighbours_Å": {"Hf79": "O51 1.97, O75 2.09, O65 2.10, O78 2.12, O53 2.17, O95 2.37, O81 2.54", "S94": "O96 1.42, O95 1.44, Cl98 1.97, Cl97 2.01", "O95": "S94 1.44, Hf79 2.37", "Cl98": "S94 1.97"}, "bader_charges_e": {"Hf79": 2.68, "S94": 2.93, "O95": -1.34, "Cl98": -0.11, "sum over the atoms from the gas": 0.01}, "gap_eV": {"r²SCAN+rVV10": 2.18, "HSE06-D3(BJ)": 3.3}, "dipole_e_Å": 0.18, "other_bonds_since_the_reactants": "Hf79–O95 formed"}, {"state": "the path's start", "is": "a minimum", "energy_eV": -0.92, "lengths_Å": {"Cl98–Hf84": 4.17, "S94–O72": 3.08, "S94–Cl98": 2.0}, "other_bonds_since_the_reactants": "Hf79–O95 formed"}, {"state": "saddle 1", "is": "a saddle", "energy_eV": -0.64, "lengths_Å": {"Cl98–Hf84": 4.47, "S94–O72": 2.13, "S94–Cl98": 2.06}, "angles_deg": {"S94–Cl98–Hf84": 95, "Cl98–S94–O72": 81}, "imaginary_wavenumber_per_cm": 119, "stiff_vibrations_per_cm": [1343], "bonded_neighbours_Å": {"O72": "Hf55 2.04, Hf74 2.08", "Hf84": "O68 2.01, O83 2.02, O81 2.04, O54 2.04, O78 2.16", "S94": "O96 1.42, O95 1.47, Cl98 2.06, Cl97 2.10", "Cl98": "S94 2.06"}, "bader_charges_e": {"O72": -1.23, "Hf84": 2.68, "S94": 2.88, "Cl98": -0.17, "sum over the atoms from the gas": -0.18}, "gap_eV": {"r²SCAN+rVV10": 2.63, "HSE06-D3(BJ)": 3.74}, "dipole_e_Å": -0.43, "other_bonds_since_the_reactants": "Hf79–O95 formed"}, {"state": "intermediate 1", "is": "a minimum", "energy_eV": -0.8, "lengths_Å": {"Cl98–Hf84": 5.06, "S94–O72": 1.7, "S94–Cl98": 2.09}, "other_bonds_since_the_reactants": "Hf74–S94, Hf74–O96 and Hf79–O95 formed"}, {"state": "intermediate 2", "is": "a minimum", "energy_eV": -0.72, "lengths_Å": {"Cl98–Hf84": 4.38, "S94–O72": 1.76, "S94–Cl98": 2.13}, "other_bonds_since_the_reactants": "Hf79–O95 formed"}, {"state": "saddle 2", "is": "a saddle", "energy_eV": -0.65, "lengths_Å": {"Cl98–Hf84": 3.61, "S94–O72": 1.66, "S94–Cl98": 2.43}, "angles_deg": {"S94–Cl98–Hf84": 107, "Cl98–S94–O72": 77}, "imaginary_wavenumber_per_cm": 101, "bonded_neighbours_Å": {"O72": "S94 1.66, Hf74 2.19, Hf55 2.19", "Hf84": "O54 2.02, O68 2.02, O81 2.03, O83 2.06, O78 2.14", "S94": "O96 1.43, O95 1.49, O72 1.66, Cl97 2.19, Cl98 2.43", "Cl98": "S94 2.43, Hf55 2.72"}, "bader_charges_e": {"O72": -1.28, "Hf84": 2.69, "S94": 3.08, "Cl98": -0.43, "sum over the atoms from the gas": -0.24}, "gap_eV": {"r²SCAN+rVV10": 1.84, "HSE06-D3(BJ)": 2.87}, "dipole_e_Å": -0.75, "other_bonds_since_the_reactants": "Hf55–Cl98 and Hf79–O95 formed"}, {"state": "the path's end", "is": "a minimum", "energy_eV": -3.15, "lengths_Å": {"Cl98–Hf84": 2.38, "S94–O72": 1.53, "S94–Cl98": 4.43}, "stiff_vibrations_per_cm": [1390], "bonded_neighbours_Å": {"O72": "S94 1.53, Hf55 2.32, Hf74 2.36", "Hf84": "O68 2.01, O81 2.12, O83 2.13, O78 2.16, O54 2.23, Cl98 2.38", "S94": "O96 1.41, O95 1.46, O72 1.53, Cl97 1.99", "Cl98": "Hf84 2.38"}, "bader_charges_e": {"O72": -1.41, "Hf84": 2.68, "S94": 3.51, "Cl98": -0.67, "sum over the atoms from the gas": -0.05}, "gap_eV": {"r²SCAN+rVV10": 3.93, "HSE06-D3(BJ)": 5.06}, "dipole_e_Å": -0.4, "other_bonds_since_the_reactants": "O51–Hf74 and Hf79–O95 formed"}]}, "structures": {"about": "Positions in Å of the reacting groups and the atoms that hold them, with the vacuum along +z. The minima and saddles are r²SCAN+rVV10's. The slab is periodic in its plane, so two bonded atoms may be printed a cell apart.", "the path's start": "O54 0.49 6.82 13.88; Hf55 5.07 4.21 15.81; O68 3.06 8.15 14.26; O72 4.65 2.89 17.21; Hf74 4.95 1.11 16.33; O78 0.86 5.00 15.80; Hf79 1.86 3.28 15.10; O81 3.40 5.37 15.63; O83 1.00 8.44 15.94; Hf84 1.98 6.80 15.28; S94 1.98 3.11 18.73; O95 1.79 2.82 17.34; O96 2.65 2.20 19.57; Cl97 0.12 3.42 19.45; Cl98 2.77 4.93 18.93", "saddle 1": "O54 0.50 6.83 13.88; Hf55 5.09 4.27 15.78; O68 3.07 8.16 14.25; O72 4.62 2.92 17.23; Hf74 4.94 1.08 16.31; O78 0.90 5.01 15.78; Hf79 1.86 3.24 15.12; O81 3.47 5.44 15.59; O83 1.02 8.46 15.92; Hf84 1.99 6.81 15.28; S94 2.93 3.00 18.51; O95 2.14 2.94 17.28; O96 3.49 1.87 19.18; Cl97 1.29 3.37 19.78; Cl98 3.73 4.85 18.91", "saddle 2": "O54 0.56 6.80 13.89; Hf55 5.06 4.40 15.80; O68 3.08 8.18 14.24; O72 4.54 2.95 17.36; Hf74 4.89 1.12 16.22; O78 1.00 4.98 15.77; Hf79 1.86 3.15 15.12; O81 3.55 5.46 15.05; O83 1.07 8.50 15.89; Hf84 2.03 6.78 15.27; S94 3.18 3.08 18.30; O95 2.19 2.83 17.21; O96 3.51 2.09 19.27; Cl97 1.70 4.07 19.58; Cl98 3.88 5.40 18.03", "the path's end": "O54 0.48 6.85 13.92; Hf55 5.14 4.30 15.66; O68 3.06 8.12 14.23; O72 4.62 2.97 17.49; Hf74 4.89 1.07 16.11; O78 0.97 5.02 15.79; Hf79 1.90 3.24 15.13; O81 3.45 5.20 15.09; O83 1.02 8.59 15.82; Hf84 2.12 6.81 15.43; S94 3.32 2.90 18.29; O95 2.21 3.09 17.35; O96 3.27 1.79 19.16; Cl97 3.38 4.56 19.40; Cl98 3.20 7.26 17.50"}, "run_times": ["search for a molecule's low forms with the learned potential OrbMol-v2 (5 atoms): 14 s on 8 vCPUs (AMD EPYC).", "search for the step's paths with the learned potential PET-MAD and D3(BJ) (98 atoms): 5,018 s on 16 vCPUs (AMD EPYC).", "r²SCAN+rVV10 relaxation, with the learned potential PET-MAD choosing the steps, 7 runs (93 to 98 atoms): 53 to 146 s each on 16 vCPUs (AMD EPYC, Intel Xeon).", "r²SCAN+rVV10 single point, with a search for lower electronic states, 13 runs (93 to 98 atoms): 111 to 268 s each on 16 vCPUs (AMD EPYC, Intel Xeon).", "r²SCAN+rVV10 relaxation of a molecule in the DFT code, with the learned potential PET-MAD choosing the steps (5 atoms): 28 s on 8 vCPUs (AMD EPYC).", "r²SCAN+rVV10 single point of a molecule in the DFT code, with a search for lower electronic states (5 atoms): 22 s on 8 vCPUs (AMD EPYC).", "r²SCAN+rVV10 search for saddles and their ends in the DFT code, with the learned potential PET-MAD choosing the steps (98 atoms): 1,821 s on 16 vCPUs (AMD EPYC).", "search for the lowest product with the learned potential PET-MAD and D3(BJ) (98 atoms): 358 s on 16 vCPUs (Intel Xeon).", "rev-vdW-DF2 single point, with a search for lower electronic states, 2 runs (93 to 98 atoms): 57 to 114 s each on 16 vCPUs (AMD EPYC, AMD EPYC 9755).", "RPBE single point, with a search for lower electronic states, 2 runs (93 to 98 atoms): 36 to 145 s each on 16 vCPUs (AMD EPYC, Intel Xeon).", "HSE06-D3(BJ) single point, with a search for lower electronic states (98 atoms): 526 s on 16 vCPUs (AMD EPYC).", "ωB97M-V single point, with a search for lower electronic states (98 atoms): 1,499 s on 16 vCPUs (AMD EPYC).", "rev-vdW-DF2 single point of a molecule in the DFT code, with a search for lower electronic states (5 atoms): 23 s on 8 vCPUs (AMD EPYC).", "RPBE single point of a molecule in the DFT code, with a search for lower electronic states (5 atoms): 12 s on 8 vCPUs (AMD EPYC).", "HSE06-D3(BJ) single point of a molecule in the DFT code, with a search for lower electronic states (5 atoms): 20 s on 8 vCPUs (AMD EPYC).", "ωB97M-V single point of a molecule in the DFT code, with a search for lower electronic states (5 atoms): 39 s on 8 vCPUs (AMD EPYC).", "HSE06-D3(BJ) single point, with a search for lower electronic states (93 atoms): 19 s on one H200.", "ωB97M-V single point, with a search for lower electronic states (93 atoms): 41 s on one H200.", "rev-vdW-DF2 single points on 4 structures in the DFT code, with a search for lower electronic states (98 atoms): 295 s on 16 vCPUs (AMD EPYC).", "RPBE single points on 4 structures in the DFT code, with a search for lower electronic states (98 atoms): 170 s on 16 vCPUs (AMD EPYC).", "HSE06-D3(BJ) single points on 4 structures in the DFT code, with a search for lower electronic states (98 atoms): 95 s on one H200.", "ωB97M-V single points on 4 structures in the DFT code, with a search for lower electronic states (98 atoms): 153 s on one H200.", "r²SCAN+rVV10 force constants by finite differences in the DFT code, 5 runs (93 to 98 atoms): 463 to 1,025 s each on 16 vCPUs (AMD EPYC).", "r²SCAN+rVV10 force constants by finite differences in the DFT code (5 atoms): 74 s on 8 vCPUs (AMD EPYC)."]}